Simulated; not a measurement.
{"formula": "Hf3Zr3RhBi2", "space_group": "P-62m", "property": "optical response and colour of a metal", "method": {"name": "r²SCAN", "program": "dft", "known_error": "In our tests on 21 metals, its reflectance near 633 nm missed the measured one by 4 percentage points in the median, but by 19 to 28 in copper, TiN and AuAl₂, and in an earlier test by 38 in VN."}, "notes": ["The spectrum is that of independent particles, without local fields or spin–orbit coupling. The free electrons' damping isn't calculated, but taken as 0.1 eV. The transitions between bands are smeared by 0.1 eV, and their lifetimes, which would smooth peaks and dips, are left out.", "A reflectance is a flat surface's at normal incidence, and the colour is that of its mirror reflection in daylight. They and ε are means over polarisations. The film is free-standing and has that mean ε, and the sunlight is AM1.5G. The sphere is far smaller than the wavelength, and a value for a range is a mean over photon energy.", "The lowest plasmon is taken as the first energy at which ε₁ rises through zero with an ε₂ under 2, or under 5 if that zero is sharp. The strongest peak of energy loss can lie far higher. Over 8 eV ε₁ often grazes zero, so the plasmon can be many eV wide, and another zero could have counted. Its energy hasn't been tested against measurement."], "structure": {"cell": {"a": 7.928, "c": 3.67}, "sites": [["Hf", "3f", 0.2417, 0, 0], ["Zr", "3g", 0.6009, 0, 0.5], ["Rh", "1b", 0, 0, 0.5], ["Bi", "2c", "1/3", "2/3", 0]], "relaxed_in": "r²SCAN", "starting_structure": "a calculated one from the Open Quantum Materials Database"}, "values": {"unscreened_plasma_energy_of_free_electrons_eV": 3.29, "least_unscreened_plasma_energy_over_polarisations_eV": 1.78, "polarisation_of_plasmon_and_onset": "along c", "lowest_plasmon_eV": 16.64, "interband_onset_eV": null, "reflectance_percent": {"450 nm": 46, "550 nm": 54, "633 nm": 54, "650 nm": 55}, "permittivity_at_633_nm": {"ε1": 1.3, "ε2": 21}, "interband_ε2": {"0.5 eV": 42, "0.75 eV": 32, "1 eV": 28, "1.25 eV": 29, "1.5 eV": 29, "2 eV": 21, "3 eV": 13, "5 eV": 12}, "colour_CIELAB": {"L*": 78, "a*": -1, "b*": 7, "C*": 7}, "sunlight_absorbed_by_an_opaque_piece_percent": 45, "daylight_through_a_10_nm_film_percent": 23, "width_of_hyperbolic_range_eV": 0.0, "absorption_of_a_small_sphere_in_water_um2_per_um3": {"400 to 700 nm": 15, "700 to 1350 nm": 4.3}, "mean_interband_ε2_from_800_to_2500_nm": 31}, "ground_state": {"method": "r²SCAN", "program": "dft", "energy_above_hull_meV_per_atom": 0, "magnetic_order": "none"}, "notes_on_the_results": {"notes": ["The free electrons' plasma energy is 3.29 eV (1.8 across c and 5.1 along c). The plasmon is given for light polarised along c, where the crystal conducts best. That polarisation's ε₁ first rises through zero at 1.07 eV, but with an ε₂ of 23 that is too damped to count as a plasmon. The lowest zero that is sharp, or has little loss, is the plasmon at 16.64 eV.", "For light polarised along c, the ε₂ of the transitions between bands is already over 1 at 0.3 eV, the lowest energy that is looked at, so no onset is given. A clear window, in which it stays under 1 just above the plasmon, is looked for only where the plasmon lies under 5 eV.", "At 633 nm, by axis, ε is 3.3 + 21i across c and −2.7 + 22i along c. Depending on the polarisation, it reflects 52% across c and 57% along c, a contrast of 5 points.", "The absorption of a small sphere of it in water has no strong, clear peak between 0.5 and 5 eV, but rises to 44 μm² per μm³ by 5 eV. The sphere's plasmon needs ε₁ near −3.5 and a small ε₂.", "From 1.65 eV to 2.99 eV, ε₁ is negative for one polarisation and positive for another, and that is the widest of several such stretches. But to count as hyperbolic it has to be larger in size than ε₂ in both, and no such range is 0.05 eV wide. Within that stretch it comes nearest at 2.82 eV, where ε is 3.1 + 13i across c and −2.5 + 11i along c."]}, "run_times": {"this_property": ["r²SCAN single point with independent-particle optics (9 atoms, 432 k-points, 175 bands, k·p interpolation between the k-points): 2.5 min on 4 vCPUs (AMD EPYC)."]}}